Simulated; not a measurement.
{"formula": "RbPdI2Br6", "space_group": "P1", "property": "orbital make-up of the electronic states", "method": {"name": "r²SCAN+rVV10, with Löwdin's projections of the states", "program": "our DFT code", "known_error": "In our tests on 61 crystals, our DFT code and VASP agreed within 0.05 eV on a centre and 1 point on a share nine times in ten, but another choice of orbitals often changes a share by 10 to 60% of itself, and typically moves a centre by 0.1 eV, or by 0.3 for an early metal's d and 0.7 for a metal's p."}, "notes": ["Our DFT code projects the states on free atoms' orbitals, made orthogonal by Löwdin's method, and our own script averages over energy, so counts and shares are approximate.", "A shell's centre is the mean energy of the middle 80% of its filled states, over all its element's atoms, and its marks are the means around their 10% and 90% points. Its count includes its share of the bonds, so a formally empty shell has one too.", "Energies are from the valence-band top, and states are counted down to −12 eV, or −17 for Rb 4p, I 5p and Br 4p. A shell may have gaps between its marks, so its centre is a mean and needn't be a level. Weight in a distant band can pull a mark far out, and the centre too.", "The shares of the highest filled and the lowest empty state are means over any states that are degenerate with them. Those within 0.3 eV can differ, since a flatter band nearby can outweigh that state.", "The rest of the states lies in shells that aren't named, such as most elements' outer s, or in no orbital, as between the atoms. Most metals' empty p shells aren't projected on, so their neighbours' counts and shares take in part of that weight.", "These states are calculated without spin–orbit coupling, which would split Br 4p, I 5p and Rb 4p.", "The remaining notes are on the crystal's structure and ground state.", "Without a U, the gap in r²SCAN+rVV10 of a compound with moments on an open d shell can be several times too narrow.", "r²SCAN+rVV10 can choose the wrong magnetic order, or give one to a crystal that really has none."], "caution": "The crystal's structure or ground state is in some doubt; see the notes after the results.", "values": {"filled_shells": {"Rb 4p": {"electrons_per_atom": 6.0, "centre_eV": -10.35, "lower_mark_eV": -10.4, "upper_mark_eV": -10.3}, "Pd 4d": {"electrons_per_atom": 8.7, "centre_eV": -3.23, "lower_mark_eV": -4.8, "upper_mark_eV": -1.0}, "I 5p": {"electrons_per_atom": 4.8, "centre_eV": -2.11, "lower_mark_eV": -5.2, "upper_mark_eV": -0.7}, "Br 4p": {"electrons_per_atom": 5.3, "centre_eV": -2.39, "lower_mark_eV": -4.8, "upper_mark_eV": -0.7}}, "shares_within_0.3_eV_of_the_valence_band_top_percent": {"Br 4p": 56, "Pd 4d": 24, "I 5p": 16, "the rest": 4}, "shares_within_0.3_eV_of_the_conduction_band_bottom_percent": {"Br 4p": 49, "Pd 4d": 33, "I 5p": 13, "the rest": 5}, "shares_of_the_highest_filled_state_percent": {"Br 4p": 58, "Pd 4d": 23, "I 5p": 15, "the rest": 3}, "shares_of_the_lowest_empty_state_percent": {"Br 4p": 50, "Pd 4d": 33, "I 5p": 12, "the rest": 5}}, "structure": {"cell": {"a": 7.144, "b": 8.412, "c": 8.588, "alpha": 91.64, "beta": 112.58, "gamma": 125.72}, "sites": [["Rb", "1a", 0, 0, 0], ["Pd", "1a", 0.0941, 0.6131, 0.6901], ["I", "1a", 0.7469, 0.8568, 0.3278], ["I", "1a", 0.7768, 0.4379, 0.0737], ["Br", "1a", 0.117, 0.9192, 0.6452], ["Br", "1a", 0.1241, 0.3463, 0.7667], ["Br", "1a", 0.4289, 0.7438, 0.5977], ["Br", "1a", 0.4362, 0.8688, 0.0327], ["Br", "1a", 0.7085, 0.3466, 0.3551], ["Br", "1a", 0.7153, 0.4766, 0.7464]], "relaxed_in": "r²SCAN+rVV10", "starting_structure": "a calculated one from the Alexandria database"}, "ground_state": {"method": "r²SCAN+rVV10", "program": "our DFT code", "energy_above_hull_meV_per_atom": 103, "magnetic_order": "antiferromagnetic", "kind_of_order_is_decided_in_this_method": false}, "notes_on_the_results": {"notes": ["The highest energy at which Rb 4p holds most of the states is −10.29 eV, and the next band begins 4.50 eV above that.", "The remaining notes are on the crystal's structure and ground state.", "The crystal's relaxation moved far from the starting structure."]}, "run_times": {"this_property": ["Our DFT code, r²SCAN+rVV10 single point with density of states (20 atoms, 75 k-points, 288-point k-mesh for the density of states, spin-polarised): 14 min on 16 vCPUs (Intel Xeon)."]}}